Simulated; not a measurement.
{"material": "GaAs/Zn₀.₈₇₅Cd₀.₁₂₅Se on GaAs(110)", "family": "junctions between semiconductors of different families", "design": {"substrate": "GaAs", "face": "110", "first": "GaAs", "second": "Zn0.875Cd0.125Se"}, "junction": "GaAs/Zn₀.₈₇₅Cd₀.₁₂₅Se on GaAs(110)", "substrate": "GaAs", "face": "110", "method": "VASP. Each layer is strained to the substrate's lattice and relaxed in r²SCAN+rVV10. Its band edges are HSE06's, plus the shift that spin–orbit coupling gives the valence edge in r²SCAN. A superlattice of the two, relaxed in r²SCAN, lines them up. An alloy's conduction edge is the centre of its lowest unfolded valley. Its valence edge comes from the centre of its cell's three top levels, split again by the standard three-band formula, with its parents' calculated splitting under this strain and the cell's own strength of spin–orbit coupling.", "check_against_measurements": {"summary": "Against 14 measured junctions between families, the barrier for holes missed by 0.38 eV on average and by up to 0.75. Ten have germanium or its tin alloy as one side, six of them from one laboratory, and all ten steps came out too large in size. Only two join a III–V to a II–VI, and both came out about 0.2 eV too small. The other two, with silicon and copper chloride, came out 0.6 eV too small, and silicon-rich layers were left out of these rules after that was seen. Ten were measured on (001), where the offset depends on the interface's make-up, and all were calculated on (110). Barriers for electrons missed by 0.34 on average, their changes were no better than predicting none, and the gaps weren't scored.", "properties": {"barrier for holes": {"bar": "missed, with values 0.38 eV off on average against a bar of 0.34, though its error in a change is 0.17 where predicting no change has 0.49", "least_change_taken_as_resolved": "0.65 eV"}}, "failed": {"barrier for electrons": "an error in a change of 0.34 eV, against a bar of 0.17 and 0.33 for predicting no change"}}, "limits": "The atoms are at rest and the interfaces abrupt. Each layer is taken as coherent and uniform, whether or not it could be grown so. This method's gaps are mostly too small, by up to about 0.3 eV in cubic III–V compounds, 0.5 in cubic II–VI ones and 0.9 in ZnO, so it can close a narrow gap that is really open. Real interfaces between families mix and dope each other, which is left out. Against the centre of the top levels in cells of 256 atoms, in r²SCAN without spin–orbit coupling, an alloy's valence edge was mostly within 0.04 eV, but up to 0.12 too low in alloys of very unlike anions, whose highest, partly localised level lay up to 0.18 above it. The small cell also mixes the valleys, so the conduction edge can lie 0.3 eV above the cell's lowest level, and is then uncertain by about 0.1.", "definition": "A barrier is the step in energy that a carrier meets in passing from the first layer into the second, as the mean of the superlattice's two interfaces. For electrons it is the second layer's conduction edge less the first's, and for holes the first layer's valence edge less the second's.", "barriers_eV": {"HSE06": {"electrons": -0.035, "holes": 0.875}, "HSE06 with spin–orbit coupling": {"electrons": -0.035, "holes": 0.873}}, "alignment_as_calculated": "of type II, with electrons in the second layer and holes in the first, whose edges lie 1.27 eV apart, though its smaller barrier is near enough to zero for the method's error to change the type", "first_layer": {"material": "GaAs", "cell": "four atoms", "unstrained_a_by_Vegards_law_A": 5.651, "mean_strain_in_plane_percent": 0.0, "strain_along_growth_axis_percent": -0.0, "mean_tensile_stress_in_plane_GPa": -0.0, "mean_bond_lengths_A": {"Ga–As": 2.447}, "band_gap_eV": {"HSE06": 1.412, "HSE06 with spin–orbit coupling": 1.304}, "HSE06_valleys_above_conduction_edge_eV": {"Γ": [-0.0], "L": [0.35, 0.35, 0.35, 0.35], "Δ": [0.62, 0.62, 0.62], "X": [0.65, 0.65, 0.65]}, "r2SCAN_splitting_of_top_two_valence_bands_eV": 0.0, "structure_before_relaxing": {"cell_A": [[3.996, 0.0, 0.0], [0.0, 5.651, 0.0], [0.0, 0.0, 3.996]], "symbols": ["Ga", "As", "Ga", "As"], "positions_A": [[0.0, 0.0, 0.999], [0.0, 1.413, 2.997], [1.998, 2.826, 2.997], [1.998, 4.238, 0.999]]}, "structure_after_relaxing": {"cell_A": [[3.996, 0.0, 0.0], [0.0, 5.651, 0.0], [0.0, 0.0, 3.996]], "symbols": ["Ga", "As", "Ga", "As"], "positions_A": [[0.0, 0.0, 0.999], [0.0, 1.413, 2.997], [1.998, 2.826, 2.997], [1.998, 4.238, 0.999]]}}, "second_layer": {"material": "Zn0.875Cd0.125Se", "cell": "one special quasirandom structure of 32 atoms", "unstrained_a_by_Vegards_law_A": 5.706, "mean_strain_in_plane_percent": -0.96, "strain_along_growth_axis_percent": 0.8, "mean_tensile_stress_in_plane_GPa": -1.1, "mean_bond_lengths_A": {"Cd–Se": 2.597, "Zn–Se": 2.444}, "band_gap_eV": {"HSE06": 2.253, "HSE06 with spin–orbit coupling": 2.143}, "HSE06_valleys_above_conduction_edge_eV": {"Γ": [0.0], "L": [1.36, 1.37, 1.22, 1.23], "X": [1.53, 1.52, 1.43], "Δ": [1.65, 1.65, 1.54]}, "splitting_of_top_two_valence_bands_from_its_parents_under_this_strain_eV": 0.063, "small_cells_own_highest_level_above_the_valence_edge_eV": -0.001, "structure_before_relaxing": {"cell_A": [[7.992, 0.0, 0.0], [0.0, 11.302, 0.0], [0.0, 0.0, 8.117]], "symbols": ["Zn", "Se", "Zn", "Se", "Zn", "Se", "Zn", "Se", "Zn", "Se", "Zn", "Se", "Zn", "Se", "Zn", "Se", "Zn", "Se", "Zn", "Se", "Cd", "Se", "Zn", "Se", "Zn", "Se", "Zn", "Se", "Zn", "Se", "Cd", "Se"], "positions_A": [[0.0, 0.0, 1.015], [0.0, 1.413, 3.044], [1.998, 2.826, 3.044], [1.998, 4.238, 1.015], [0.0, 0.0, 5.073], [0.0, 1.413, 7.102], [1.998, 2.826, 7.102], [1.998, 4.238, 5.073], [0.0, 5.651, 1.015], [0.0, 7.064, 3.044], [1.998, 8.476, 3.044], [1.998, 9.889, 1.015], [0.0, 5.651, 5.073], [0.0, 7.064, 7.102], [1.998, 8.476, 7.102], [1.998, 9.889, 5.073], [3.996, 0.0, 1.015], [3.996, 1.413, 3.044], [5.994, 2.826, 3.044], [5.994, 4.238, 1.015], [3.996, 0.0, 5.073], [3.996, 1.413, 7.102], [5.994, 2.826, 7.102], [5.994, 4.238, 5.073], [3.996, 5.651, 1.015], [3.996, 7.064, 3.044], [5.994, 8.476, 3.044], [5.994, 9.889, 1.015], [3.996, 5.651, 5.073], [3.996, 7.064, 7.102], [5.994, 8.476, 7.102], [5.994, 9.889, 5.073]]}, "structure_after_relaxing": {"cell_A": [[7.992, 0.0, 0.0], [0.0, 11.302, 0.0], [0.0, 0.0, 8.134]], "symbols": ["Zn", "Se", "Zn", "Se", "Zn", "Se", "Zn", "Se", "Zn", "Se", "Zn", "Se", "Zn", "Se", "Zn", "Se", "Zn", "Se", "Zn", "Se", "Cd", "Se", "Zn", "Se", "Zn", "Se", "Zn", "Se", "Zn", "Se", "Cd", "Se"], "positions_A": [[0.025, 0.04, 1.034], [0.014, 1.437, 3.049], [1.976, 2.867, 3.032], [1.986, 4.23, 1.025], [0.028, 0.043, 5.064], [0.001, 1.405, 7.116], [1.974, 2.856, 7.135], [2.001, 4.196, 5.074], [0.017, 5.636, 1.034], [0.004, 7.019, 3.039], [1.982, 8.454, 3.031], [1.996, 9.877, 1.018], [0.019, 5.617, 5.06], [0.094, 6.929, 7.119], [1.975, 8.455, 7.142], [1.894, 9.78, 5.088], [3.97, 0.032, 1.038], [3.991, 1.532, 2.945], [6.021, 2.873, 3.031], [6.005, 4.262, 1.016], [3.965, 0.048, 5.075], [3.998, 1.504, 7.231], [6.02, 2.867, 7.135], [5.994, 4.227, 5.082], [3.977, 5.637, 1.038], [3.996, 7.05, 3.049], [6.014, 8.442, 3.025], [5.993, 9.979, 1.13], [3.98, 5.629, 5.061], [3.89, 6.955, 7.117], [6.0, 8.471, 7.145], [6.098, 9.881, 4.97]]}}, "superlattice_before_relaxing": {"cell_A": [[7.992, 0.0, 0.0], [0.0, 11.302, 0.0], [0.0, 0.0, 32.252]], "symbols": ["Ga", "As", "Ga", "As", "Ga", "As", "Ga", "As", "Ga", "As", "Ga", "As", "Ga", "As", "Ga", "As", "Ga", "As", "Ga", "As", "Ga", "As", "Ga", "As", "Ga", "As", "Ga", "As", "Ga", "As", "Ga", "As", "Ga", "As", "Ga", "As", "Ga", "As", "Ga", "As", "Ga", "As", "Ga", "As", "Ga", "As", "Ga", "As", "Ga", "As", "Ga", "As", "Ga", "As", "Ga", "As", "Ga", "As", "Ga", "As", "Ga", "As", "Ga", "As", "Zn", "Se", "Zn", "Se", "Zn", "Se", "Zn", "Se", "Zn", "Se", "Zn", "Se", "Zn", "Se", "Zn", "Se", "Zn", "Se", "Zn", "Se", "Cd", "Se", "Zn", "Se", "Zn", "Se", "Zn", "Se", "Zn", "Se", "Cd", "Se", "Zn", "Se", "Zn", "Se", "Zn", "Se", "Zn", "Se", "Zn", "Se", "Zn", "Se", "Zn", "Se", "Zn", "Se", "Zn", "Se", "Zn", "Se", "Cd", "Se", "Zn", "Se", "Zn", "Se", "Zn", "Se", "Zn", "Se", "Cd", "Se"], "positions_A": [[0.0, 0.0, 0.999], [0.0, 1.413, 2.997], [1.998, 2.826, 2.997], [1.998, 4.238, 0.999], [0.0, 0.0, 4.995], [0.0, 1.413, 6.993], [1.998, 2.826, 6.993], [1.998, 4.238, 4.995], [0.0, 0.0, 8.991], [0.0, 1.413, 10.989], [1.998, 2.826, 10.989], [1.998, 4.238, 8.991], [0.0, 0.0, 12.987], [0.0, 1.413, 14.984], [1.998, 2.826, 14.984], [1.998, 4.238, 12.987], [0.0, 5.651, 0.999], [0.0, 7.064, 2.997], [1.998, 8.476, 2.997], [1.998, 9.889, 0.999], [0.0, 5.651, 4.995], [0.0, 7.064, 6.993], [1.998, 8.476, 6.993], [1.998, 9.889, 4.995], [0.0, 5.651, 8.991], [0.0, 7.064, 10.989], [1.998, 8.476, 10.989], [1.998, 9.889, 8.991], [0.0, 5.651, 12.987], [0.0, 7.064, 14.984], [1.998, 8.476, 14.984], [1.998, 9.889, 12.987], [3.996, 0.0, 0.999], [3.996, 1.413, 2.997], [5.994, 2.826, 2.997], [5.994, 4.238, 0.999], [3.996, 0.0, 4.995], [3.996, 1.413, 6.993], [5.994, 2.826, 6.993], [5.994, 4.238, 4.995], [3.996, 0.0, 8.991], [3.996, 1.413, 10.989], [5.994, 2.826, 10.989], [5.994, 4.238, 8.991], [3.996, 0.0, 12.987], [3.996, 1.413, 14.984], [5.994, 2.826, 14.984], [5.994, 4.238, 12.987], [3.996, 5.651, 0.999], [3.996, 7.064, 2.997], [5.994, 8.476, 2.997], [5.994, 9.889, 0.999], [3.996, 5.651, 4.995], [3.996, 7.064, 6.993], [5.994, 8.476, 6.993], [5.994, 9.889, 4.995], [3.996, 5.651, 8.991], [3.996, 7.064, 10.989], [5.994, 8.476, 10.989], [5.994, 9.889, 8.991], [3.996, 5.651, 12.987], [3.996, 7.064, 14.984], [5.994, 8.476, 14.984], [5.994, 9.889, 12.987], [0.025, 0.04, 17.017], [0.014, 1.437, 19.033], [1.976, 2.867, 19.015], [1.986, 4.23, 17.008], [0.028, 0.043, 21.047], [0.001, 1.405, 23.099], [1.974, 2.856, 23.118], [2.001, 4.196, 21.058], [0.017, 5.636, 17.018], [0.004, 7.019, 19.023], [1.982, 8.454, 19.014], [1.996, 9.877, 17.001], [0.019, 5.617, 21.043], [0.094, 6.929, 23.102], [1.975, 8.455, 23.125], [1.894, 9.78, 21.071], [3.97, 0.032, 17.022], [3.991, 1.532, 18.929], [6.021, 2.873, 19.014], [6.005, 4.262, 17.0], [3.965, 0.048, 21.059], [3.998, 1.504, 23.214], [6.02, 2.867, 23.119], [5.994, 4.227, 21.066], [3.977, 5.637, 17.022], [3.996, 7.05, 19.033], [6.014, 8.442, 19.008], [5.993, 9.979, 17.114], [3.98, 5.629, 21.045], [3.89, 6.955, 23.1], [6.0, 8.471, 23.129], [6.098, 9.881, 20.953], [0.025, 0.04, 25.151], [0.014, 1.437, 27.167], [1.976, 2.867, 27.15], [1.986, 4.23, 25.143], [0.028, 0.043, 29.182], [0.001, 1.405, 31.233], [1.974, 2.856, 31.253], [2.001, 4.196, 29.192], [0.017, 5.636, 25.152], [0.004, 7.019, 27.157], [1.982, 8.454, 27.148], [1.996, 9.877, 25.135], [0.019, 5.617, 29.177], [0.094, 6.929, 31.237], [1.975, 8.455, 31.259], [1.894, 9.78, 29.206], [3.97, 0.032, 25.156], [3.991, 1.532, 27.063], [6.021, 2.873, 27.148], [6.005, 4.262, 25.134], [3.965, 0.048, 29.193], [3.998, 1.504, 31.348], [6.02, 2.867, 31.253], [5.994, 4.227, 29.2], [3.977, 5.637, 25.156], [3.996, 7.05, 27.167], [6.014, 8.442, 27.143], [5.993, 9.979, 25.248], [3.98, 5.629, 29.179], [3.89, 6.955, 31.234], [6.0, 8.471, 31.263], [6.098, 9.881, 29.088]]}, "superlattice_after_relaxing": {"cell_A": [[7.992, 0.0, 0.0], [0.0, 11.302, 0.0], [0.0, 0.0, 32.252]], "symbols": ["Ga", "As", "Ga", "As", "Ga", "As", "Ga", "As", "Ga", "As", "Ga", "As", "Ga", "As", "Ga", "As", "Ga", "As", "Ga", "As", "Ga", "As", "Ga", "As", "Ga", "As", "Ga", "As", "Ga", "As", "Ga", "As", "Ga", "As", "Ga", "As", "Ga", "As", "Ga", "As", "Ga", "As", "Ga", "As", "Ga", "As", "Ga", "As", "Ga", "As", "Ga", "As", "Ga", "As", "Ga", "As", "Ga", "As", "Ga", "As", "Ga", "As", "Ga", "As", "Zn", "Se", "Zn", "Se", "Zn", "Se", "Zn", "Se", "Zn", "Se", "Zn", "Se", "Zn", "Se", "Zn", "Se", "Zn", "Se", "Zn", "Se", "Cd", "Se", "Zn", "Se", "Zn", "Se", "Zn", "Se", "Zn", "Se", "Cd", "Se", "Zn", "Se", "Zn", "Se", "Zn", "Se", "Zn", "Se", "Zn", "Se", "Zn", "Se", "Zn", "Se", "Zn", "Se", "Zn", "Se", "Zn", "Se", "Cd", "Se", "Zn", "Se", "Zn", "Se", "Zn", "Se", "Zn", "Se", "Cd", "Se"], "positions_A": [[0.021, 0.043, 1.071], [0.008, 1.513, 3.016], [1.997, 2.923, 3.046], [1.987, 4.251, 1.017], [-0.0, 0.08, 5.005], [0.001, 1.5, 7.0], [1.998, 2.915, 7.016], [1.997, 4.34, 5.028], [0.001, 0.086, 9.0], [0.002, 1.495, 11.0], [1.998, 2.91, 11.005], [1.998, 4.325, 9.011], [0.002, 0.092, 13.006], [0.002, 1.444, 15.033], [2.0, 2.825, 14.926], [1.998, 4.326, 13.003], [0.009, 5.639, 1.097], [-0.001, 7.166, 3.0], [1.999, 8.577, 2.992], [1.999, 9.931, 0.959], [-0.003, 5.747, 5.003], [-0.001, 7.152, 7.005], [1.998, 8.561, 7.009], [1.999, 9.97, 5.007], [0.001, 5.736, 8.997], [0.001, 7.144, 10.996], [1.999, 8.557, 11.006], [1.999, 9.974, 9.007], [0.002, 5.743, 13.003], [0.002, 7.115, 15.013], [2.003, 8.491, 14.94], [2.001, 9.98, 13.004], [3.971, 0.048, 1.116], [3.987, 1.516, 3.049], [5.993, 2.918, 3.003], [5.999, 4.28, 0.985], [3.996, 0.081, 5.022], [3.995, 1.502, 7.008], [5.995, 2.914, 7.007], [5.995, 4.327, 5.006], [3.996, 0.086, 8.997], [3.997, 1.5, 10.987], [5.996, 2.91, 11.004], [5.995, 4.324, 9.006], [3.997, 0.094, 12.98], [3.998, 1.445, 14.996], [5.996, 2.828, 14.935], [5.996, 4.326, 13.007], [3.98, 5.632, 1.065], [3.995, 7.155, 2.984], [5.991, 8.578, 3.036], [5.99, 10.019, 1.084], [3.999, 5.745, 4.997], [3.998, 7.151, 7.002], [5.994, 8.562, 7.028], [5.993, 9.971, 5.04], [3.996, 5.735, 8.998], [3.997, 7.143, 11.0], [5.995, 8.557, 11.006], [5.994, 9.977, 9.016], [3.997, 5.741, 13.009], [4.0, 7.106, 15.028], [5.994, 8.49, 14.921], [5.994, 9.982, 12.995], [0.005, -0.005, 16.966], [0.01, 1.344, 19.028], [1.976, 2.779, 18.973], [1.997, 4.217, 16.984], [0.028, -0.037, 21.046], [-0.0, 1.318, 23.096], [1.974, 2.768, 23.103], [2.0, 4.098, 21.032], [0.004, 5.658, 16.929], [0.003, 6.92, 19.029], [1.978, 8.353, 19.029], [2.001, 9.831, 17.042], [0.02, 5.525, 21.046], [0.088, 6.848, 23.095], [1.975, 8.366, 23.116], [1.894, 9.701, 21.068], [4.0, -0.014, 16.912], [3.997, 1.441, 18.877], [6.022, 2.781, 19.015], [6.005, 4.208, 17.004], [3.96, -0.02, 21.026], [3.996, 1.414, 23.198], [6.018, 2.775, 23.112], [5.993, 4.137, 21.061], [4.002, 5.661, 16.963], [3.996, 6.962, 19.054], [6.015, 8.345, 18.961], [5.999, 9.833, 17.0], [3.976, 5.534, 21.049], [3.891, 6.869, 23.094], [5.994, 8.401, 23.07], [6.094, 9.811, 20.889], [0.024, -0.05, 25.141], [0.012, 1.346, 27.158], [1.975, 2.776, 27.139], [1.985, 4.14, 25.128], [0.024, -0.059, 29.168], [-0.001, 1.36, 31.2], [1.967, 2.859, 31.301], [1.998, 4.113, 29.174], [0.015, 5.547, 25.14], [0.002, 6.934, 27.145], [1.982, 8.367, 27.125], [1.997, 9.793, 25.12], [0.017, 5.531, 29.167], [0.092, 6.882, 31.221], [1.976, 8.449, 31.294], [1.894, 9.69, 29.178], [3.97, -0.052, 25.144], [3.989, 1.438, 27.064], [6.019, 2.779, 27.136], [6.004, 4.17, 25.123], [3.966, -0.043, 29.204], [3.998, 1.464, 31.347], [6.026, 2.867, 31.285], [5.993, 4.144, 29.174], [3.977, 5.544, 25.143], [3.995, 6.963, 27.15], [6.011, 8.358, 27.105], [5.991, 9.89, 25.208], [3.978, 5.536, 29.158], [3.892, 6.909, 31.198], [5.999, 8.468, 31.304], [6.095, 9.786, 29.058]]}, "run_times": ["r²SCAN+rVV10 relaxation of a strained layer in VASP, 2 runs (4 to 32 atoms): 31 to 1,659 s each on 16 vCPUs (AMD EPYC).", "r²SCAN and HSE06 levels of a strained layer in VASP, 2 runs (4 to 32 atoms): 118 to 1,282 s each on 16 vCPUs (AMD EPYC).", "r²SCAN levels of a strained layer, without and with spin–orbit coupling, in VASP, 2 runs (4 to 32 atoms): 30 to 897 s each on 16 vCPUs (AMD EPYC).", "r²SCAN relaxation of the superlattice in VASP (128 atoms): 2,262 s on 60 vCPUs (AMD EPYC)."]}